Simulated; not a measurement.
{"formula": "KPbBrF2", "space_group": "Cmcm", "property": "refractive index and optical absorption", "method": {"name": "r²SCAN by independent particles, moved to HSE06's gap, without excitons, local fields, phonons or spin–orbit coupling", "program": "dft", "known_error": "In our tests on 54 crystals with direct gaps over 1.2 eV, it missed the refractive index measured below the gap by 3% on average, while Abbe numbers were about a quarter too high, and absorption near the edge was often only half the measured."}, "notes": ["If p, d or f levels of Pb form a band edge, spin–orbit coupling mixes them, which can brighten a weak or forbidden transition, though not one that parity forbids, and can shrink the spread between polarisations.", "The onsets share the error of HSE06's gap. In our tests on ten halides of Tl or Pb, HSE06 without spin–orbit coupling missed the measured gap by 0.3 eV on average, either way.", "In our tests on five halides of Tl or Pb, HSE06's gap with the coupling was 0.4 to 1.0 eV narrower than the measured one.", "Coordinates of k are in the reciprocal axes of the conventional cell.", "The remaining notes are on the crystal's structure and ground state.", "Without spin–orbit coupling, the gap in r²SCAN of a halide of Tl or Pb is typically about 10% too narrow.", "With spin–orbit coupling a gap in r²SCAN is usually too narrow, so it needn't be nearer the real one than the gap without."], "caution": "Some of these results are doubtful; see the notes after them.", "structure": {"cell": {"a": 5.997, "b": 13.045, "c": 5.792}, "sites": [["K", "4c", 0, 0.1097, 0.25], ["Pb", "4c", 0, 0.4005, 0.25], ["Br", "4c", 0, 0.755, 0.25], ["F", "8e", 0.2777, 0, 0]], "relaxed_in": "r²SCAN", "starting_structure": "a calculated one from the Open Quantum Materials Database"}, "values": {"refractive_index_at_long_wavelengths": 1.81, "electronic_permittivity": 3.26, "refractive_index_at_589_nm": 1.85, "refractive_index_at_589_nm_by_polarisation": {"along a": 1.86, "along b": 1.82, "along c": 1.86}, "birefringence_at_long_wavelengths": 0.032, "birefringence_at_589_nm": 0.038, "abbe_number": 27, "onset_of_direct_absorption_at_1_per_μm_eV": 5.35, "onset_above_band_gap_eV": 0.16, "onset_of_direct_absorption_at_10_per_μm_eV": 5.46, "direct_absorption_at_589_nm_per_μm": 0, "efficiency_of_an_ideal_solar_cell_0.5_μm_thick_by_direct_absorption_percent": 0.0}, "ground_state": {"method": "r²SCAN", "program": "dft", "energy_above_hull_meV_per_atom": 0, "magnetic_order": "none"}, "notes_on_the_results": {"notes": ["Every transition is moved up by 0.59 eV, which makes the least direct gap 5.34 eV, as in HSE06. The band gap in HSE06 is 5.19 eV, and without phonons nothing is absorbed between the two.", "The transition across r²SCAN's least direct gap, at a point near k = (0.38, 0.08, 0), is weak: its Kane energy 2|p|²/m is 0.14 eV, as a mean over polarisations (0.13 along a, 0.28 along b and 0.00 along c). The first transition at that point whose mean Kane energy is 1 eV or more lies 0.09 eV higher.", "Some polarisation reaches 1 per μm at 5.34 eV, and at 5.45 eV all of them do, a spread of 0.11 eV. By axis, it is first reached at 5.34 eV along a, 5.41 eV along b and 5.45 eV along c.", "Up to 12 eV, the mean ε₂, smoothed by 0.1 eV, has peaks of 4.9 at 6.0 eV, 5.1 at 6.8 eV, 4.5 at 7.5 eV and 3.4 at 9.9 eV.", "Spin–orbit coupling, which is left out, narrows the least direct gap by 0.52 eV, and may move the onsets by as much."]}, "run_times": {"this_property": ["HSE06 single point with band energies (10 atoms, 36 k-points, bands at 8 k-points): 14 s on 16 vCPUs (Intel Xeon).", "r²SCAN single point with independent-particle optics (10 atoms, 96 k-points, 48-point k-mesh for the optics, 87 bands, k·p interpolation between the k-points): 48 s on 4 vCPUs (Intel Xeon).", "r²SCAN single point with independent-particle optics (10 atoms, 96 k-points, 1 k-point for the optics, 25 empty bands): 17 s on 4 vCPUs (Intel Xeon).", "Together these used 8.1 vCPU-minutes."]}}